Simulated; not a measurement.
{"material": "amorphous SiO₂/largely crystalline HfO₂ with an oxide layer of 50% Al and 50% Y", "family": "dipole layers between amorphous silica and largely crystalline hafnia", "design": {"dopant": "Y", "codopant": "Al", "share": 50}, "added_cations_1e14_per_cm2": {"Al": 3.63, "Y": 3.63}, "method": "Learned potentials made this structure. NEP89 quenched the two films, and PET-MAD relaxed them, and then, with every mass set to 25 u, melted the middle of the stack at 5000 K, held it at 3200 K for 4.5 ps, cooled it to 1400 K in 9 ps and then to 100 K, and relaxed it. r²SCAN at 500 eV (PAW, Γ point, dipole correction) then relaxed it for up to 12 steps, towards 0.12 eV/Å. Atoms tagged 0 stayed where the potentials put them, and those tagged 2 moved as one body. The undoped stacks' and crystalline oxides' values were calculated beforehand in the DFT code, with the same PAW files. A threshold shift is the vacuum step of a blank, which is the same stack with a layer of HfO₂, less this stack's.", "check_against_measurements": "This method missed its check: for six elements, differences between mean shifts were 0.32 V off, where 0.25 was allowed and predicting no change gives 0.44. That supports a large change's direction, and not its size. The other quantities are unchecked. Measured with Al alone, in other stacks: +40 mV for each 10¹⁴/cm² (Suarez-Segovia et al., IEEE Electron Device Letters), and +0.12 V for 0.56 nm of its oxide (Zheng et al., IEEE Transactions on Electron Devices, 2022). Measured with Y alone, in other stacks: −0.14 V for 0.1 nm of its oxide, and −0.22 V for 0.7 nm (Zheng et al., IEEE Transactions on Electron Devices, 2022).", "limits": "There is no silicon channel, gate metal or fixed charge, and the layer was put at the interface by hand. The potentials have no explicit long-range electrostatics. PET-MAD's energies favour large dipoles more than r²SCAN's do, so it probably exaggerates differences between layers. The slab's free faces can set its gap. The melt's height is fixed by an assumed volume for each oxide, which the added thickness mostly repeats.", "note": "This is one small glass. Its step scatters from glass to glass by 0.6 to 1.2 V, depending on the layer, so only the mean of many is a prediction. A state's shares are as the DFT code divides it among the atoms, and another division would give other shares.", "zero_of_the_shifts": "The blank only adds HfO₂ to HfO₂, which should shift nothing, yet its vacuum step lies 0.26 ± 0.05 V from that of the stack with no layer, for an unknown cause. So the zero of these shifts is unsure by about that much, and those from the blank were mostly more negative than the measured ones. This layer's mean shift is negative from the blank and positive from the stack with no layer, so the calculation doesn't show which way it moves a threshold.", "threshold_shift_of_all_cells_V": {"mean": -0.181, "standard_error": 0.07, "cells": 128, "mean_from_the_stack_with_no_layer": 0.084}, "r2SCAN": {"vacuum_step_hafnia_less_silica_eV": -1.649, "slab_gap_eV": 3.717, "highest_filled_state_shares": {"O": 0.95, "Si": 0.03, "Hf": 0.0, "Al": 0.0, "Y": 0.02}, "lowest_empty_state_shares": {"O": 0.41, "Si": 0.0, "Hf": 0.57, "Al": 0.0, "Y": 0.01}, "threshold_shift_V": -0.181, "largest_force_left_eV_per_angstrom": 0.055, "dopants": {"Al": {"effective_coordination_number": 3.96, "oxygen_bond_angstrom": 1.768, "share_of_its_oxygens_on_Si": 0.27, "share_of_its_oxygens_on_Hf": 0.67}, "Y": {"effective_coordination_number": 5.63, "oxygen_bond_angstrom": 2.298, "share_of_its_oxygens_on_Si": 0.55, "share_of_its_oxygens_on_Hf": 0.5}}, "Si_O_Si_bridges": 42, "oxygens_on_one_Si": 12, "O_O_bonds": 0}, "structure_from_the_learned_potentials": {"cell_angstrom": [10.5, 10.5, 29.0], "elements": "O O Si O O Si O O O O Si Si O Si O O Si Si Si O Si O O O Si Si O O O O Si Si O O O O Si O O O O O Si O Si Si O Si O O O O Si O O O O O O O O Si O Si Si Si O O Si O O O O O Hf O O O O O O Hf Hf Hf Hf O Hf Hf O O O O O O O Hf O Hf O O O O O O Hf O Hf Hf O O Hf O Hf O O O O O Hf Hf Hf O O Hf O O O Hf O O O Hf Hf O O Hf O O O O Hf Hf O O O Al O Y Y Al O O O O O O O O Al Y O O Y Al", "tags": "10011100110111100111001010010100011010000001010000110001011001111111010121122121211112211111222221211221122211222122111111112222111221221211222211111111111111111111", "positions_angstrom": [[7.767, 7.663, 12.678], [4.109, 6.675, 7.471], [1.584, 4.051, 7.994], [9.593, 9.824, 12.059], [6.039, 3.261, 10.624], [2.126, 3.055, 10.581], [2.352, 7.379, 5.718], [8.678, 5.124, 7.611], [5.236, 0.683, 10.331], [8.972, 3.666, 9.715], [1.629, 8.667, 6.438], [8.373, 6.249, 12.246], [9.922, 6.326, 11.584], [1.541, 9.015, 9.571], [5.22, 10.107, 13.485], [1.655, 8.47, 8.065], [7.398, 9.168, 8.527], [0.943, 7.182, 14.836], [9.354, 10.166, 10.517], [3.904, 1.556, 14.979], [3.836, 0.393, 6.296], [2.869, 3.189, 7.526], [2.166, 5.951, 12.263], [0.127, 3.354, 7.83], [3.417, 4.921, 12.432], [7.943, 5.652, 6.247], [7.91, 9.407, 5.427], [0.168, 9.855, 9.629], [6.96, 10.434, 7.607], [0.289, 5.762, 15.294], [5.672, 6.67, 7.891], [6.789, 10.482, 5.986], [5.194, 10.15, 5.746], [2.869, 9.896, 9.909], [2.566, 0.26, 13.123], [5.534, 3.272, 6.652], [0.917, 6.897, 11.859], [0.074, 8.82, 5.95], [6.182, 8.06, 8.586], [6.534, 6.389, 6.56], [7.602, 4.289, 5.375], [2.514, 9.981, 6.044], [3.943, 3.288, 6.297], [1.432, 7.824, 10.653], [9.007, 8.393, 6.153], [4.059, 0.708, 13.533], [3.984, 0.674, 7.902], [2.973, 6.073, 6.465], [8.116, 2.613, 7.278], [3.692, 1.853, 5.542], [3.173, 2.036, 9.949], [1.857, 4.309, 9.581], [9.042, 3.619, 8.126], [3.614, 4.779, 5.643], [7.008, 1.477, 5.342], [4.653, 5.305, 11.396], [8.846, 6.849, 5.6], [2.53, 7.083, 15.249], [7.12, 1.273, 12.123], [8.65, 8.45, 7.751], [5.913, 5.393, 8.859], [3.814, 0.647, 9.502], [8.997, 1.216, 10.23], [9.669, 2.598, 10.704], [5.772, 1.832, 11.375], [5.99, 4.915, 10.493], [7.323, 5.545, 11.174], [2.689, 3.542, 11.989], [7.038, 2.917, 6.112], [7.96, 9.449, 10.009], [1.665, 5.462, 7.216], [4.759, 2.02, 12.668], [0.331, 6.047, 23.652], [9.272, 4.231, 17.874], [2.829, 4.304, 19.557], [7.972, 7.788, 21.643], [5.251, 0.793, 21.838], [1.432, 0.214, 15.922], [8.016, 2.537, 23.597], [6.848, 2.361, 19.53], [0.326, 2.547, 23.657], [8.255, 1.404, 15.828], [2.558, 7.68, 19.436], [0.049, 2.651, 17.863], [6.887, 9.035, 17.077], [0.324, 9.55, 23.658], [6.724, 4.288, 23.225], [8.986, 7.777, 19.249], [9.077, 9.585, 20.079], [7.148, 7.211, 18.068], [9.14, 8.793, 17.528], [6.682, 10.363, 18.491], [7.972, 4.286, 21.639], [8.016, 9.534, 23.603], [5.251, 4.293, 21.835], [1.474, 7.798, 23.229], [0.001, 0.795, 21.841], [2.658, 0.908, 19.487], [2.721, 7.804, 21.642], [6.253, 4.542, 18.595], [5.153, 8.8, 16.266], [7.971, 0.785, 21.645], [5.251, 7.796, 21.837], [9.334, 2.531, 19.936], [5.369, 2.472, 18.13], [10.499, 7.798, 21.842], [4.136, 2.544, 22.124], [6.722, 7.789, 23.228], [8.566, 5.364, 13.596], [2.566, 8.448, 17.533], [1.472, 0.798, 23.232], [8.021, 6.032, 23.598], [9.387, 2.542, 22.126], [9.712, 2.871, 15.836], [5.575, 2.541, 23.652], [2.767, 9.549, 23.602], [3.712, 1.142, 17.771], [1.494, 2.82, 19.399], [8.056, 4.164, 19.482], [0.647, 9.335, 17.331], [8.855, 4.657, 15.373], [1.001, 0.426, 18.555], [2.036, 5.49, 18.226], [8.137, 0.808, 19.488], [2.722, 4.296, 21.639], [2.772, 6.048, 23.593], [2.769, 2.551, 23.6], [9.389, 6.042, 22.126], [9.112, 0.849, 14.017], [1.732, 2.888, 16.668], [3.753, 6.116, 20.042], [9.385, 9.545, 22.129], [6.72, 0.788, 23.229], [7.582, 2.954, 14.415], [5.578, 6.042, 23.649], [4.139, 6.045, 22.12], [9.073, 5.917, 20.01], [0.001, 4.293, 21.841], [9.122, 1.142, 17.668], [4.047, 2.614, 19.892], [1.476, 4.296, 23.227], [4.134, 9.545, 22.127], [5.574, 9.541, 23.655], [2.722, 0.802, 21.645], [4.361, 3.668, 16.862], [8.342, 2.124, 13.069], [0.578, 7.948, 19.071], [5.439, 3.356, 14.91], [2.645, 4.932, 16.176], [3.767, 7.8, 16.369], [7.628, 9.963, 15.483], [0.805, 7.754, 13.278], [4.478, 6.298, 16.929], [3.889, 4.728, 13.984], [9.37, 3.104, 12.176], [3.4, 9.51, 19.924], [6.474, 2.017, 16.544], [0.28, 8.502, 15.48], [2.689, 1.424, 16.28], [0.619, 10.134, 13.767], [7.016, 5.116, 16.01], [0.742, 2.266, 10.672], [7.342, 9.645, 13.222], [6.127, 5.834, 17.384]]}, "structure_after_r2SCAN": {"cell_angstrom": [10.5, 10.5, 29.0], "elements": "O O Si O O Si O O O O Si Si O Si O O Si Si Si O Si O O O Si Si O O O O Si Si O O O O Si O O O O O Si O Si Si O Si O O O O Si O O O O O O O O Si O Si Si Si O O Si O O O O O Hf O O O O O O Hf Hf Hf Hf O Hf Hf O O O O O O O Hf O Hf O O O O O O Hf O Hf Hf O O Hf O Hf O O O O O Hf Hf Hf O O Hf O O O Hf O O O Hf Hf O O Hf O O O O Hf Hf O O O Al O Y Y Al O O O O O O O O Al Y O O Y Al", "tags": "10011100110111100111001010010100011010000001010000110001011001111111010121122121211112211111222221211221122211222122111111112222111221221211222211111111111111111111", "positions_angstrom": [[7.612, 7.783, 12.666], [4.109, 6.675, 7.471], [1.584, 4.051, 7.994], [9.512, 9.947, 12.018], [5.898, 3.326, 10.619], [2.033, 3.073, 10.583], [2.352, 7.379, 5.718], [8.678, 5.124, 7.611], [5.134, 0.721, 10.346], [8.939, 3.733, 9.712], [1.629, 8.667, 6.438], [8.197, 6.358, 12.235], [9.72, 6.416, 11.531], [1.441, 9.081, 9.535], [5.012, 10.24, 13.458], [1.655, 8.47, 8.065], [7.398, 9.168, 8.527], [0.617, 7.338, 14.803], [9.286, 10.252, 10.474], [3.636, 1.718, 14.93], [3.836, 0.393, 6.296], [2.869, 3.189, 7.526], [1.951, 6.032, 12.19], [0.127, 3.354, 7.83], [3.219, 5.033, 12.372], [7.943, 5.652, 6.247], [7.91, 9.407, 5.427], [0.082, 9.953, 9.545], [6.96, 10.434, 7.607], [-0.02, 5.932, 15.314], [5.672, 6.67, 7.891], [6.789, 10.482, 5.986], [5.194, 10.15, 5.746], [2.765, 9.95, 9.901], [2.37, 0.394, 13.077], [5.534, 3.272, 6.652], [0.707, 6.992, 11.819], [0.074, 8.82, 5.95], [6.182, 8.06, 8.586], [6.534, 6.389, 6.56], [7.602, 4.289, 5.375], [2.514, 9.981, 6.044], [3.943, 3.288, 6.297], [1.25, 7.922, 10.633], [9.007, 8.393, 6.153], [3.854, 0.846, 13.508], [3.984, 0.674, 7.902], [2.973, 6.073, 6.465], [8.116, 2.613, 7.278], [3.692, 1.853, 5.542], [3.09, 2.068, 9.949], [1.818, 4.328, 9.578], [9.042, 3.619, 8.126], [3.614, 4.779, 5.643], [7.008, 1.477, 5.342], [4.467, 5.37, 11.331], [8.846, 6.849, 5.6], [2.203, 7.262, 15.2], [6.979, 1.369, 12.093], [8.65, 8.45, 7.751], [5.913, 5.393, 8.859], [3.734, 0.677, 9.492], [8.889, 1.29, 10.192], [9.581, 2.647, 10.709], [5.621, 1.905, 11.366], [5.847, 4.968, 10.488], [7.136, 5.613, 11.22], [2.536, 3.61, 11.993], [7.038, 2.917, 6.112], [7.914, 9.481, 10.009], [1.665, 5.462, 7.216], [4.594, 2.13, 12.641], [-0.14, 6.273, 23.578], [8.895, 4.429, 17.773], [2.442, 4.516, 19.47], [7.5, 8.014, 21.569], [4.78, 1.018, 21.764], [1.124, 0.401, 15.858], [7.545, 2.762, 23.524], [6.455, 2.587, 19.479], [-0.145, 2.773, 23.583], [7.919, 1.549, 15.776], [2.155, 7.903, 19.37], [-0.301, 2.829, 17.79], [6.467, 9.244, 17.006], [-0.147, 9.775, 23.584], [6.253, 4.513, 23.151], [8.612, 8.003, 19.155], [8.651, 9.801, 20.004], [6.775, 7.415, 17.948], [8.773, 9.012, 17.444], [6.281, 10.588, 18.412], [7.501, 4.511, 21.566], [7.545, 9.759, 23.53], [4.78, 4.518, 21.761], [1.002, 8.024, 23.155], [-0.47, 1.021, 21.767], [2.268, 1.133, 19.412], [2.25, 8.03, 21.568], [5.889, 4.752, 18.509], [4.726, 9.062, 16.229], [7.5, 1.01, 21.571], [4.78, 8.022, 21.763], [8.928, 2.751, 19.864], [5.005, 2.666, 18.061], [10.028, 8.023, 21.768], [3.665, 2.769, 22.05], [6.251, 8.014, 23.154], [8.386, 5.468, 13.576], [2.181, 8.649, 17.467], [1.0, 1.023, 23.158], [7.55, 6.258, 23.524], [8.916, 2.768, 22.053], [9.405, 3.018, 15.787], [5.104, 2.767, 23.578], [2.296, 9.775, 23.529], [3.353, 1.338, 17.715], [1.108, 3.038, 19.339], [7.672, 4.384, 19.397], [0.282, 9.546, 17.25], [8.56, 4.808, 15.384], [0.623, 0.667, 18.459], [1.659, 5.687, 18.131], [7.726, 1.027, 19.414], [2.251, 4.521, 21.565], [2.301, 6.273, 23.519], [2.298, 2.776, 23.527], [8.918, 6.267, 22.052], [8.871, 0.953, 14.018], [1.407, 3.068, 16.606], [3.328, 6.341, 19.979], [8.914, 9.77, 22.056], [6.249, 1.013, 23.156], [7.308, 3.081, 14.346], [5.107, 6.267, 23.575], [3.668, 6.27, 22.047], [8.644, 6.143, 19.93], [-0.47, 4.518, 21.767], [8.754, 1.332, 17.62], [3.648, 2.829, 19.822], [1.005, 4.521, 23.153], [3.663, 9.771, 22.054], [5.103, 9.766, 23.582], [2.251, 1.027, 21.572], [4.019, 3.863, 16.794], [8.162, 2.25, 13.053], [0.186, 8.181, 19.011], [5.174, 3.54, 14.857], [2.331, 5.11, 16.087], [3.397, 7.998, 16.324], [7.24, 10.147, 15.425], [0.551, 7.843, 13.232], [4.133, 6.508, 16.868], [3.658, 4.906, 13.937], [9.276, 3.149, 12.182], [2.99, 9.734, 19.863], [6.157, 2.23, 16.504], [-0.046, 8.675, 15.413], [2.379, 1.617, 16.202], [0.415, 10.291, 13.712], [6.669, 5.28, 15.919], [0.648, 2.286, 10.678], [7.127, 9.766, 13.165], [5.777, 6.021, 17.28]]}, "run_times": ["melt and quench of 2 cells with the learned potential PET-MAD, 64 runs (164 atoms): 1,967 to 5,320 s each on 4 vCPUs (AMD EPYC, Intel Xeon).", "r²SCAN relaxation, 128 runs (164 atoms): 101 to 835 s each on 16 vCPUs (AMD EPYC, Intel Xeon).", "HSE06 single point, 4 runs (164 atoms): 487 to 615 s each on 16 vCPUs (AMD EPYC)."]}